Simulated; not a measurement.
{"step": "Ru(EtCp)* + O* → Ru* + cyclo[C(CH2CH3)CHCH(O)CHCH]*", "abbreviations": {"EtCp": "ethylcyclopentadienyl, C7H9"}, "face": "Ru(10-11)", "about": "Part of a network of reactions for the thermal atomic layer deposition of Ru on itself. The slab was cut from the crystal at rev-vdW-DF2's lattice (a = 2.711, c = 4.276 Å), and is 6.5 Å thick, with its lowest 50% of atoms held. In rev-vdW-DF2 its surface energy is 10% above that of the lowest face that was tried, (0001). In rev-vdW-DF2's tests of this slab with Cl, CO and an adatom, a finer k-mesh than the energies' moved an energy of adsorption by up to 0.02 eV (1.0%), a wider cell (where the site was the same) by 0.008 eV (0.4%), and more held layers by 0.09 eV (4.8%), where the percentages are of those energies' mean size.", "method": "Plane-wave PAW DFT in our DFT code. rev-vdW-DF2 made the structures and vibrations, from starts that learned potentials proposed, and r²SCAN+rVV10, optB88-vdW and RPBE are single points on those structures. optB88-vdW is close kin to rev-vdW-DF2, so their agreement shows little, and RPBE has no dispersion, so it binds large fragments too weakly. A star marks what is adsorbed. Each fragment is alone in its cell on a clean face, where a film that grows is crowded and rough. Energies are electronic, with no zero-point energy unless they say so. The slab is Ru56, with its lowest 28 atoms held, in a cell of 0.93 nm² by 27.5 Å, with a dipole correction. Its k-mesh is 2×2 shifted for structures and 3×3 for energies, which are extrapolated from a Gaussian smearing of 0.2 eV. Each energy had a search for lower electronic states. rev-vdW-DF2's also tested for a magnet, and the other methods have spin only where it found one. Wavenumbers are with the slab held still, so by the reduced mass the stretch of a bond to one of its atoms is too low, by up to about half where that atom is much the lighter. Reactants and products are each at their lowest found, and apart, from runs that aren't among those timed here. Atoms count as bonded within 1.22 times the sum of their covalent radii plus 0.1 Å, and hollows of different stacking aren't told apart.", "search": "The learned potential PET-MAD began 64 scans, and refined the lowest. Another learned potential climbed from 32 copies of the lowest tops. DFT tried 2 of the lowest paths, and a lower one may exist. Moves between sites and conformers are taken to be faster than the step. One calculator jumped between all these structures, which is the likely cause of any warning on its trajectory's energy.", "known_errors": ["Against 15 barriers of small molecules on Ru, Rh, Ir and NiAl, derived from measurements (three are those of functionals that match molecular beams, one of them RPBE), the mean absolute error was 0.41 eV (46% of the mean size) in rev-vdW-DF2, 0.50 (55%) in r²SCAN+rVV10, 0.35 (39%) in optB88-vdW and 0.16 (18%) in RPBE. On average rev-vdW-DF2 put the 7 from the gas 0.56 eV (77%) too low, the 5 splittings on the surface 0.29 eV (31%) too low and the 3 recombinations 0.28 eV (22%) too high. In rev-vdW-DF2, 29 differences between them of over 0.2 eV (0.87 on average) were 58% off, and 86% had the right sign. So rev-vdW-DF2 missed our pass mark (0.2 eV and 25%, with differences under 50% off and 85% right in sign). RPBE met it. Trends between faces are barely tested. No measured case had a halogen, a precursor or a large ligand, or was on Mo or a silicide.", "In all 26 whole reactions that were checked against tabulated enthalpies (of metal halides, carbonyls and RuO₄), all four methods put the way from the gaseous precursor to the film too far uphill, by a mean 1.6 to 1.9 eV a molecule (47% to 57% of the mean size). Their spread doesn't show this error, and how it's shared among the steps is unknown.", "A random 162 steps were searched again on PET-MAD alone, about three times as hard and from another seed. In rev-vdW-DF2 its top was over 0.1 eV lower (about 14% of a typical barrier) in 24, and that much higher in 11. Only 10 of the lower ones were converged saddles that lead to the products, and those were at most 0.5 eV lower.", "As a test of the program alone, VASP made r²SCAN+rVV10 single points on the same structures for 1099 steps of smaller fragments without spin. Its barriers differed from our DFT code's by a mean 0.004 eV (0.6% of their mean size), and by at most 0.03."], "outcome": "On the lowest proposed path DFT couldn't converge this step's saddle, so the barrier is only an estimate, which may be too high or too low. The top is no stationary point: DFT relaxed it with its reacting coordinates held where PET-MAD's path was highest, and with springs on any other bond within the adsorbate that was about to part. ", "reaction_energy_eV": {"rev-vdW-DF2": 1.1, "r²SCAN+rVV10": 1.17, "optB88-vdW": 1.17, "RPBE": 1.75, "range": "0.65 eV, 50% of their mean size (0.07 eV without RPBE)", "signs": "agree"}, "in_rev-vdW-DF2": {"apart": {"Ru(EtCp)*": "Ru to 4 Ru", "O*": "O to 3 Ru", "Ru*": "Ru to 4 Ru", "cyclo[C(CH2CH3)CHCH(O)CHCH]*": "C to 1 Ru (×4); O to 2 Ru"}, "at_the_top": {"bonds_to_the_slab_Å": {"Ru1–Ru(s)": [2.41, 2.56, 2.57, 2.58], "C9–Ru(s)": [2.51], "C10–Ru(s)": [2.22, 2.53], "O18–Ru(s)": [2.06, 2.15, 2.35]}, "own_bonds_Å": {"C2–C6": 1.53, "C6–C9": 1.5, "C9–C10": 1.47, "C10–C12": 1.55, "Ru1–C14": 2.2, "C12–C14": 1.51, "Ru1–C16": 2.19, "C9–C16": 1.45, "C14–C16": 1.42, "C12–O18": 1.4}, "bader_charge_e": -0.68, "bader_charges_e": {"Ru1": 0.18, "C2": 0.02, "C6": 0.06, "C9": -0.08, "C10": -0.2, "C12": 0.53, "C14": -0.13, "C16": -0.14, "O18": -1.04}, "work_function_eV": {"clean": 5.2, "with_it": 4.0}, "d_band_centre_of_the_bonded_atoms_when_clean_eV": -1.38, "largest_move_of_a_slab_atom_Å": 0.25, "wavenumbers_cm-1": "13 82 96 101 129 144 169 184 209 258 280 304 338 348 382 493 541 591 658 702 738 750 794 838 842 930 949 975 1021 1027 1034 1044 1083 1174 1207 1223 1238 1259 1312 1328 1359 1382 1401 1431 1440 2691 2847 2877 2909 2921 2983 3009 3072 3102"}}, "run_times": ["a search for a fragment's poses with the learned potential PET-MAD (73 atoms): 684 s on 16 vCPUs (AMD EPYC).", "a search for a step's saddles with the learned potential PET-MAD (74 atoms): 3,575 s on 16 vCPUs (Intel Xeon).", "rev-vdW-DF2 search for a saddle and its ends in our DFT code, with the learned potential PET-MAD choosing the steps (74 atoms): 7,746 s on 16 vCPUs (Intel Xeon).", "rev-vdW-DF2 relaxation of a slab in our DFT code (56 atoms): 27 s on 16 vCPUs (AMD EPYC).", "rev-vdW-DF2 single point on a slab in our DFT code, with a search for lower electronic states, 3 runs (56 to 74 atoms): 24 to 397 s each on 16 vCPUs (AMD EPYC, Intel Xeon).", "r²SCAN+rVV10 single point on a slab in our DFT code, with a search for lower electronic states, 2 runs (56 to 74 atoms): 128 to 248 s each on 16 vCPUs (AMD EPYC, Intel Xeon).", "optB88-vdW single point on a slab in our DFT code, with a search for lower electronic states, 2 runs (56 to 74 atoms): 43 to 172 s each on 16 vCPUs (AMD EPYC, Intel Xeon).", "RPBE single point on a slab in our DFT code, with a search for lower electronic states, 2 runs (56 to 74 atoms): 32 to 147 s each on 16 vCPUs (AMD EPYC, Intel Xeon).", "searches for saddles and their ends with a learned potential, and not DFT (74 atoms): 25 s on one shared H100.", "rev-vdW-DF2 force constants of an adsorbate by finite differences in our DFT code, 3 runs (74 atoms): 504 to 937 s each on 16 vCPUs (AMD EPYC, Intel Xeon)."]}